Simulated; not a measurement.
{"formula": "Mg2TeI2", "space_group": "R-3m", "property": "refractive index and optical absorption", "method": {"name": "r²SCAN+rVV10 by independent particles, moved to HSE06's gap, without excitons, local fields, phonons or spin–orbit coupling", "program": "dft", "known_error": "In our tests on 54 crystals with direct gaps over 1.2 eV, it missed the refractive index measured below the gap by 3% on average, while Abbe numbers were about a quarter too high, and absorption near the edge was often only half the measured."}, "notes": ["Local fields would lower the index and the absorption most for light polarised perpendicular to its layers. In our tests on four layered semiconductors, that index less the one within the layers was 0.2 to 0.6 too high, so a large birefringence may be half the real one, and a small one many times too small or of the wrong sign. If p, d or f levels of Te and I form a band edge, spin–orbit coupling mixes them, which can shrink the spread between polarisations.", "The onsets share the error of HSE06's gap. In our tests on 150 semiconductors to which it gave 1 to 4 eV, HSE06 missed the measured gap by 0.3 eV on average, and was up to about 1 eV too narrow in ionic ones.", "Coordinates of k are in the reciprocal axes of the conventional cell.", "The remaining notes are on the crystal's structure and ground state.", "The gap in r²SCAN+rVV10 is typically 20 to 30% too narrow, by our tests.", "With spin–orbit coupling a gap in r²SCAN+rVV10 is usually too narrow, so it needn't be nearer the real one than the gap without."], "caution": "Some of these results are doubtful; see the notes after them.", "structure": {"cell": {"a": 4.17, "c": 30.85}, "sites": [["Mg", "6c", 0, 0, 0.3892], ["Te", "3a", 0, 0, 0], ["I", "6c", 0, 0, 0.2238]], "relaxed_in": "r²SCAN+rVV10", "starting_structure": "a calculated one, made by putting other elements into a structure from the Materials Project or the Crystallography Open Database and relaxing it with the learned potential PET-OMat"}, "values": {"refractive_index_at_long_wavelengths": 2.31, "electronic_permittivity": 5.32, "refractive_index_at_589_nm": 2.43, "refractive_index_at_589_nm_by_polarisation": {"across c": 2.46, "along c": 2.38}, "birefringence_at_long_wavelengths": 0.056, "birefringence_at_589_nm": 0.086, "abbe_number": null, "onset_of_direct_absorption_at_1_per_μm_eV": 3.16, "onset_above_band_gap_eV": 0.84, "onset_of_direct_absorption_at_10_per_μm_eV": 3.8, "direct_absorption_at_589_nm_per_μm": 0, "efficiency_of_an_ideal_solar_cell_0.5_μm_thick_by_direct_absorption_percent": 2.1}, "ground_state": {"method": "r²SCAN+rVV10", "program": "dft", "energy_above_hull_meV_per_atom": 16, "magnetic_order": "none"}, "notes_on_the_results": {"notes": ["Every transition is moved up by 0.23 eV, which makes the least direct gap 3.14 eV, as in HSE06. The band gap in HSE06 is 2.32 eV, and without phonons nothing is absorbed between the two.", "The transition across r²SCAN+rVV10's least direct gap, at the zone-boundary point k = (0.5, 0, 0.5), is allowed: its Kane energy 2|p|²/m is 1.10 eV, as a mean over polarisations (1.6 across c and 0.00 along c).", "Some polarisation reaches 1 per μm at 3.15 eV, and at 3.59 eV all of them do, a spread of 0.44 eV. By axis, it is first reached at 3.15 eV across c and 3.59 eV along c.", "Up to 10 eV, the mean ε₂, smoothed by 0.1 eV, has a peak of 12 at 7.0 eV.", "The mean index rises by 0.1079 from 656 to 486 nm, for an Abbe number of 13.3, which doesn't count, since with phonons the crystal would absorb some of that light across its indirect gap.", "Sunlight (AM1.5G) offers 8.6 mA/cm² above the band gap of 2.32 eV, of which a film 500 nm thick on a mirror, with no reflection at its front, absorbs 1.1 by direct transitions. With only the radiative loss of a perfect absorber with that gap, a film's efficiency would be 2.1%. With so indirect a gap a real film also absorbs with a phonon's help, as silicon does, and could be far more efficient.", "Spin–orbit coupling, which is left out, narrows the least direct gap by 0.12 eV, and may move the onsets by as much."]}, "run_times": {"this_property": ["HSE06 single point with band energies (5 atoms, 100 k-points, bands at 2 k-points): 20 s on 16 vCPUs (Intel Xeon).", "r²SCAN+rVV10 single point with independent-particle optics (5 atoms, 121 k-points, 63 bands, k·p interpolation between the k-points): 36 s on 4 vCPUs (Intel Xeon).", "r²SCAN+rVV10 single point with independent-particle optics (5 atoms, 121 k-points, 1 k-point for the optics, 12 empty bands): 19 s on 4 vCPUs (Intel Xeon).", "Together these used 9.0 vCPU-minutes."]}}